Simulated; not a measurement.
{"material": "P4/mcc NbTe₄(100) on P6₃/mmc Zr(10-10)", "family": "joints between two conductors", "design": {"substrate": "Zr", "film": "NbTe4", "fit": 1}, "method": "One abrupt interface between two stoichiometric slabs in vacuum, at 0 K, with the film strained to the substrate. Indices are on the axes of each space group's standard setting. Each crystal was relaxed beforehand in r²SCAN+rVV10 in VASP. The learned potential PET-MAD ranked its faces and endings, and with D3 chose the arrangement, and but for magnetic metals and some other magnets set the film's thinning and inner displacements and each slab's far face, which DFT holds as they are. r²SCAN+rVV10 in our DFT code (PAW, 480 eV, dipole correction) relaxed up to 6 Å on each side of the interface, and the same atoms of each slab alone, for up to three pairs of endings. The values are those of the pair with the highest work of separation less the cost of its two cuts, which is the potential's less what the bare slabs gain in DFT.", "check_against_measurements": {"summary": "The works were compared with published values for 30 pairs. The 6 pairs of solid elements, whose values rest on estimated surface energies, were 0.27 J/m² off (root mean square), but the 24 of a metal on a carbide, nitride or boride, mostly measured as liquid drops and then raised by 28% (the median by which the solid metals' calculated surface energies exceed their liquids' measured surface tensions), were 1.3 J/m² too high on average, and their differences hardly beat predicting none (1.15 against 1.26 J/m²). The work functions of 41 faces, nearly all of elements, were 0.31 eV off, and 0.11 eV too low on average. Works between other compounds, and the distance, are unchecked. About a fifth of the library was added after this comparison: most of its magnets, ordered alloys and semimetals, every crystal of over 24 atoms, and those with Pr, Nd or a noble gas.", "properties": {"work of separation": {"bar": "missed, with an error in a change of 1.18 J/m², against a bar of 0.45 and 1.44 for predicting no change", "least_change_taken_as_resolved": "1.45 J/m²"}, "contact potential": {"bar": "missed, with an error in a change of 0.41 eV, against a bar of 0.30 and 0.82 for predicting no change", "least_change_taken_as_resolved": "0.45 eV"}}}, "warnings": ["Nothing tests how far the two crystals would react in time, or whether this interface could be grown. Other faces, endings or oxygen contents can give very different values."], "caution": "Some of these results are doubtful; see the notes after them.", "substrate": {"formula": "Zr", "space_group": "P6_3/mmc", "lattice_lengths_A": [3.236, 3.236, 5.14], "face": "(10-10)", "cells_in_the_ending": 1, "outer_planes_before_relaxing": "Zr, Zr at 0.9 Å, Zr at 2.8 Å", "bare_work_function_eV": 3.86}, "film": {"formula": "NbTe4", "space_group": "P4/mcc", "lattice_lengths_A": [6.55, 6.55, 6.895], "face": "(100)", "cells_in_the_ending": 1, "outer_planes_before_relaxing": "Te₂, Te₂ at 1.2 Å, Nb₂ at 2.1 Å", "on_the_relaxed_bare_face": "each element's outermost atom lies at a depth of 0.0 Å for Te and 2.2 Å for Nb", "note": "The lattice lengths are the unstrained crystal's, and the bare levels the strained film's.", "bare_work_function_eV": 4.86}, "fit": "3 cells of NbTe₄(100) on 8 of Zr(10-10), with [010] along [1-210], in 133.1 Å² and 140 atoms; the film is strained by −0.6% and −1.2% in the plane and +0.4% along its normal", "values": {"work_of_separation_J_per_m2": 2.49, "shortest_distance_across_A": 2.76, "contact_potential_eV": 1.01}, "standard_errors": {}, "definitions": {"work_of_separation_J_per_m2": "The energy to part the interface into two relaxed slabs, with the film still strained.", "shortest_distance_across_A": "The shortest distance between an atom of the substrate and one of the film.", "contact_potential_eV": "The film's work function less the substrate's, on the bare faces that join."}, "search": ["the learned potential PET-MAD, with D3's dispersion, relaxed 32 placings, and has a work of separation of 2.53 J/m² for this one", "Zr ends, before relaxing and in one cell of its face, in Zr, Zr at 0.9 Å, Zr at 2.8 Å", "NbTe₄ ends, before relaxing and in one cell of its face, in Te₂, Te₂ at 1.2 Å, Nb₂ at 2.1 Å"], "other_endings": [], "bonding": "shortest distance across 2.76 Å (Te–Zr, the film's atom first); contacts within 1.17 times their covalent radii and 0.7 Å of both atoms' shortest: Te–Zr 24.0 per nm² at 2.76–3.24 Å", "structure": {"cell_A": [[6.473, 0.0, 0.0], [0.0, 20.56, 0.0], [0.0, 0.0, 38.4]], "symbols": "Zr Zr Zr Zr Zr Zr Zr Zr Zr Zr Zr Zr Zr Zr Zr Zr Zr Zr Zr Zr Zr Zr Zr Zr Zr Zr Zr Zr Zr Zr Zr Zr Zr Zr Zr Zr Zr Zr Zr Zr Zr Zr Zr Zr Zr Zr Zr Zr Zr Zr Zr Zr Zr Zr Zr Zr Zr Zr Zr Zr Zr Zr Zr Zr Zr Zr Zr Zr Zr Zr Zr Zr Zr Zr Zr Zr Zr Zr Zr Zr Te Te Te Te Nb Nb Te Te Te Te Te Te Te Te Nb Nb Te Te Te Te Te Te Te Te Nb Nb Te Te Te Te Te Te Te Te Nb Nb Te Te Te Te Te Te Te Te Nb Nb Te Te Te Te Te Te Te Te Nb Nb Te Te Te Te", "substrate_atoms": 80, "positions_from_the_learned_potential_A": [[3.22, 3.86, 6.64], [1.6, 1.29, 7.52], [1.61, 3.86, 9.32], [6.47, 1.29, 10.23], [3.24, 3.86, 12.09], [1.62, 1.28, 13.02], [1.62, 3.85, 14.82], [0.11, 1.27, 16.11], [3.09, 3.98, 17.34], [2.12, 1.58, 18.96], [3.22, 9.0, 6.64], [1.6, 6.43, 7.52], [1.61, 9.0, 9.32], [6.47, 6.43, 10.23], [3.24, 9.0, 12.09], [1.62, 6.43, 13.02], [1.54, 8.98, 14.85], [6.42, 6.32, 15.86], [3.09, 9.09, 17.68], [1.58, 6.43, 18.41], [3.22, 14.14, 6.64], [1.6, 11.57, 7.52], [1.61, 14.14, 9.32], [6.47, 11.57, 10.23], [3.24, 14.14, 12.09], [1.62, 11.57, 13.02], [1.6, 14.08, 14.86], [6.37, 11.55, 16.1], [3.38, 14.25, 17.34], [0.97, 11.21, 19.47], [3.22, 19.28, 6.64], [1.6, 16.71, 7.52], [1.61, 19.28, 9.32], [6.47, 16.71, 10.23], [3.24, 19.28, 12.09], [1.62, 16.71, 13.02], [1.68, 19.33, 14.87], [0.06, 16.6, 15.86], [3.39, 19.38, 17.69], [1.67, 16.68, 19.0], [6.46, 3.86, 6.64], [4.84, 1.29, 7.52], [4.85, 3.86, 9.32], [3.23, 1.29, 10.23], [6.47, 3.86, 12.09], [4.85, 1.28, 13.02], [4.89, 3.8, 14.86], [3.36, 1.29, 15.97], [6.39, 3.75, 17.7], [5.5, 0.93, 19.48], [6.46, 9.0, 6.64], [4.84, 6.43, 7.52], [4.85, 9.0, 9.32], [3.23, 6.43, 10.23], [6.47, 9.0, 12.09], [4.85, 6.43, 13.02], [4.8, 9.04, 14.87], [3.29, 6.53, 15.83], [6.41, 8.91, 17.47], [4.8, 6.41, 18.99], [6.46, 14.14, 6.64], [4.84, 11.57, 7.52], [4.85, 14.14, 9.32], [3.23, 11.57, 10.23], [6.47, 14.14, 12.09], [4.85, 11.57, 13.02], [4.86, 14.13, 14.81], [3.12, 11.57, 15.96], [0.09, 14.03, 17.71], [4.36, 11.86, 18.95], [6.46, 19.28, 6.64], [4.84, 16.71, 7.52], [4.85, 19.28, 9.32], [3.23, 16.71, 10.23], [6.47, 19.28, 12.09], [4.85, 16.71, 13.02], [4.94, 19.27, 14.85], [3.19, 16.81, 15.83], [0.07, 19.19, 17.47], [4.91, 16.7, 18.4], [5.82, 13.11, 31.76], [0.63, 9.67, 31.76], [2.04, 13.1, 30.68], [4.4, 9.68, 30.68], [6.46, 7.97, 29.54], [6.46, 11.4, 29.55], [4.32, 13.1, 28.67], [2.13, 9.68, 28.67], [1.02, 13.1, 27.43], [5.43, 9.68, 27.43], [5.5, 13.09, 25.31], [1.1, 9.55, 25.44], [2.29, 13.16, 23.71], [4.51, 9.73, 23.76], [6.47, 7.82, 23.3], [0.29, 11.35, 23.42], [5.51, 12.75, 21.43], [1.8, 9.62, 21.85], [2.21, 13.8, 19.87], [5.02, 9.25, 19.94], [5.82, 6.25, 31.76], [0.63, 2.82, 31.76], [2.04, 6.25, 30.68], [4.4, 2.82, 30.68], [6.46, 1.12, 29.54], [6.46, 4.54, 29.55], [4.32, 6.25, 28.67], [2.13, 2.83, 28.67], [1.02, 6.25, 27.43], [5.43, 2.82, 27.43], [5.44, 6.24, 25.42], [0.95, 2.81, 25.32], [2.11, 6.14, 24.17], [4.17, 2.88, 23.7], [6.18, 1.08, 23.42], [6.37, 4.62, 23.28], [4.28, 6.31, 22.2], [0.97, 2.47, 21.43], [0.66, 6.15, 21.05], [4.28, 3.52, 19.88], [5.82, 19.96, 31.76], [0.63, 16.53, 31.76], [2.04, 19.96, 30.68], [4.4, 16.53, 30.68], [6.46, 14.82, 29.54], [6.46, 18.25, 29.55], [4.32, 19.96, 28.67], [2.13, 16.53, 28.67], [1.02, 19.95, 27.43], [5.43, 16.53, 27.43], [5.35, 19.84, 25.44], [1.01, 16.51, 25.43], [1.94, 20.01, 23.79], [4.33, 16.42, 24.17], [0.07, 14.9, 23.28], [6.45, 18.1, 23.31], [4.66, 19.91, 21.86], [2.16, 16.59, 22.2], [1.46, 19.52, 19.94], [5.78, 16.44, 21.04]], "relaxed_positions_A": [[3.22, 3.86, 6.64], [1.6, 1.29, 7.52], [1.61, 3.86, 9.32], [6.47, 1.29, 10.23], [3.24, 3.86, 12.09], [1.62, 1.28, 13.02], [1.57, 3.83, 14.8], [0.07, 1.23, 16.18], [3.08, 3.99, 17.3], [2.11, 1.59, 18.92], [3.22, 9.0, 6.64], [1.6, 6.43, 7.52], [1.61, 9.0, 9.32], [6.47, 6.43, 10.23], [3.24, 9.0, 12.09], [1.62, 6.43, 13.02], [1.56, 9.01, 14.82], [6.38, 6.32, 15.92], [3.11, 9.12, 17.63], [1.58, 6.43, 18.46], [3.22, 14.14, 6.64], [1.6, 11.57, 7.52], [1.61, 14.14, 9.32], [6.47, 11.57, 10.23], [3.24, 14.14, 12.09], [1.62, 11.57, 13.02], [1.62, 14.09, 14.83], [6.4, 11.51, 16.18], [3.38, 14.27, 17.3], [0.96, 11.07, 19.46], [3.22, 19.28, 6.64], [1.6, 16.71, 7.52], [1.61, 19.28, 9.32], [6.47, 16.71, 10.23], [3.24, 19.28, 12.09], [1.62, 16.71, 13.02], [1.64, 19.33, 14.85], [0.09, 16.6, 15.92], [3.36, 19.4, 17.63], [1.67, 16.63, 19.0], [6.46, 3.86, 6.64], [4.84, 1.29, 7.52], [4.85, 3.86, 9.32], [3.23, 1.29, 10.23], [6.47, 3.86, 12.09], [4.85, 1.28, 13.02], [4.85, 3.81, 14.83], [3.33, 1.32, 15.96], [6.36, 3.73, 17.64], [5.51, 0.79, 19.46], [6.46, 9.0, 6.64], [4.84, 6.43, 7.52], [4.85, 9.0, 9.32], [3.23, 6.43, 10.23], [6.47, 9.0, 12.09], [4.85, 6.43, 13.02], [4.83, 9.05, 14.85], [3.27, 6.54, 15.88], [6.46, 8.88, 17.42], [4.8, 6.35, 19.0], [6.46, 14.14, 6.64], [4.84, 11.57, 7.52], [4.85, 14.14, 9.32], [3.23, 11.57, 10.23], [6.47, 14.14, 12.09], [4.85, 11.57, 13.02], [4.9, 14.11, 14.8], [3.14, 11.6, 15.96], [0.11, 14.01, 17.64], [4.35, 11.87, 18.92], [6.46, 19.28, 6.64], [4.84, 16.71, 7.52], [4.85, 19.28, 9.32], [3.23, 16.71, 10.23], [6.47, 19.28, 12.09], [4.85, 16.71, 13.02], [4.91, 19.29, 14.82], [3.2, 16.82, 15.87], [0.01, 19.17, 17.42], [4.88, 16.71, 18.46], [5.83, 13.1, 31.85], [0.64, 9.67, 31.85], [2.05, 13.1, 30.76], [4.41, 9.68, 30.76], [6.47, 7.97, 29.62], [6.47, 11.39, 29.63], [4.33, 13.1, 28.75], [2.14, 9.68, 28.75], [1.03, 13.1, 27.51], [5.44, 9.68, 27.51], [5.5, 13.15, 25.4], [0.94, 9.61, 25.4], [2.38, 13.19, 23.75], [4.6, 9.7, 23.78], [6.48, 7.67, 23.32], [0.25, 11.63, 23.46], [5.45, 12.75, 21.39], [1.78, 9.69, 22.01], [2.16, 13.71, 19.82], [5.0, 9.2, 19.9], [5.83, 6.25, 31.85], [0.64, 2.82, 31.85], [2.05, 6.25, 30.76], [4.41, 2.82, 30.76], [6.47, 1.11, 29.62], [6.47, 4.54, 29.63], [4.33, 6.25, 28.75], [2.14, 2.82, 28.75], [1.03, 6.24, 27.51], [5.44, 2.82, 27.51], [5.48, 6.15, 25.46], [0.96, 2.87, 25.4], [2.12, 6.1, 24.17], [4.09, 2.91, 23.75], [6.21, 1.35, 23.46], [6.36, 4.5, 23.21], [4.3, 6.27, 22.19], [1.02, 2.47, 21.39], [0.74, 6.14, 21.07], [4.31, 3.43, 19.82], [5.83, 19.96, 31.85], [0.64, 16.52, 31.85], [2.05, 19.96, 30.76], [4.41, 16.53, 30.76], [6.47, 14.82, 29.62], [6.47, 18.25, 29.63], [4.33, 19.95, 28.75], [2.14, 16.53, 28.75], [1.03, 19.95, 27.51], [5.44, 16.53, 27.51], [5.52, 19.89, 25.4], [0.98, 16.43, 25.46], [1.87, 19.98, 23.79], [4.34, 16.38, 24.17], [0.1, 14.78, 23.21], [6.46, 17.95, 23.32], [4.69, 19.97, 22.01], [2.16, 16.55, 22.19], [1.47, 19.48, 19.9], [5.73, 16.43, 21.07]], "largest_force_eV_per_A": 0.067}, "notes_on_the_results": {"warnings": ["The joined cell has rearranged, moving an atom of Te in NbTe₄ by 1.9 Å, and another search could end elsewhere.", "The crystals have begun to react or mix, and the values include that. These atoms have lost at least half of their shortest bonds to their own crystal, and are bonded to the other: 4 Te of NbTe₄ (from Nb to Zr)."]}, "run_times": ["structure search with the learned potential PET-MAD and D3 (140 atoms): 208 s on 16 vCPUs (Intel Xeon).", "r²SCAN+rVV10 relaxation of a slab in our DFT code, 3 runs (60 to 140 atoms): 76 to 2,275 s each on 16 vCPUs (AMD EPYC, Intel Xeon).", "r²SCAN+rVV10 single point of a slab in our DFT code, 3 runs (60 to 140 atoms): 73 to 441 s each on 16 vCPUs (AMD EPYC)."]}